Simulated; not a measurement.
{"formula": "KMg4Mn6O15", "space_group": "Im-3m", "property": "electric field gradients and quadrupole couplings", "method": {"name": "r²SCAN+U (U = 1.7 eV on Mn)", "program": "dft", "known_error": "These runs use the DFT code's usual PAW data, as the ground state did."}, "notes": ["The gradients are for atoms at rest. Vzz is the tensor's principal value of largest size. A coupling is the size of eQVzz/h, for the isotope's tabulated quadrupole moment Q (Stone, IAEA, INDC(NDS)-0833, 2021). A site's number counts its element's sites in the structure's order.", "The gradients are those of the magnetic state, whose order, uneven filling of the orbitals or slight distortion can give a site a gradient or an asymmetry that the structure's symmetry forbids. Where it makes a site's atoms differ, the largest is given. An NQR line leaves out the hyperfine field of that order, which would split it.", "The remaining notes are on the crystal's structure and ground state.", "r²SCAN+U can choose the wrong magnetic order, or give one to a crystal that really has none."], "caution": "Some of these results are doubtful; see the notes after them.", "structure": {"cell": {"a": 8.274}, "sites": [["K", "2a", 0, 0, 0], ["Mg", "8c", 0.25, 0.25, 0.25], ["Mn", "12d", 0.25, 0, 0.5], ["O", "6b", 0, 0.5, 0.5], ["O", "24h", 0, 0.2691, 0.2691]], "relaxed_in": "r²SCAN+U (U = 1.7 eV on Mn)", "starting_structure": "a calculated one from the Materials Cloud three-dimensional crystals database, as copied in the data set Massive Atomic Diversity"}, "values": {"sites": {"K": {"Vzz_1e21_V_per_m2": 0.0}, "Mg": {"Vzz_1e21_V_per_m2": 1.03, "asymmetry": 0.0, "isotope": "25Mg", "quadrupole_coupling_size_MHz": 4.94, "highest_NQR_line_MHz": 1.48}, "Mn": {"Vzz_1e21_V_per_m2": 1.78, "asymmetry": 0.0, "Vzz_axis": "along ⟨100⟩ (towards a neighbouring O)", "isotope": "55Mn", "quadrupole_coupling_size_MHz": 14.2, "highest_NQR_line_MHz": 4.27}, "O1": {"Vzz_1e21_V_per_m2": -11.6, "asymmetry": 0.0, "isotope": "17O", "quadrupole_coupling_size_MHz": 7.16, "highest_NQR_line_MHz": 2.15}, "O2": {"Vzz_1e21_V_per_m2": -4.99, "asymmetry": 0.68, "isotope": "17O", "quadrupole_coupling_size_MHz": 3.09, "highest_NQR_line_MHz": 0.862}}}, "ground_state": {"method": "r²SCAN+U", "program": "dft", "energy_above_hull_meV_per_atom": 0, "magnetic_order": "ferromagnetic"}, "notes_on_the_results": {"notes": ["At Mn, a coarser mesh of k-points changes the gradient by 5%.", "Among the atoms of Mn, Vzz lies along 3 different directions.", "By Löwdin's projections in the DFT code, Mn's d orbitals hold 5.03 electrons, and dxy + dx²−y² − (dxz + dyz)/2 − dz² is −0.17, with z along the axis of Vzz. These counts move charge from anions to cations, so they compare only between sites with like neighbours, and to about 0.03 electron. A positive imbalance makes Vzz more positive, but uneven p orbitals, which aren't counted, often outweigh it.", "At Mg, O1 and O2, a coarser mesh of k-points may change the gradient by up to a quarter, or by 0.04 × 10²¹ V/m² where it is small.", "The remaining notes are on the crystal's structure and ground state.", "The electrons with a U may settle in several states, and this is the lowest that a search found in this cell.", "The crystal comes out as a metal with its U, which suits insulators: a U favours moments, and an order of charges or orbitals that would open a gap can be missed."]}, "run_times": {"this_property": ["r²SCAN+U single point with electric field gradients (26 atoms, 7×7×7 k-mesh, spin-polarised): 2.0 min on 4 vCPUs (Intel Xeon).", "r²SCAN+U single point with electric field gradients on a coarser k-mesh as a check (26 atoms, 6×6×6 k-mesh, spin-polarised): 80 s on 4 vCPUs (Intel Xeon).", "r²SCAN+U single point (26 atoms, 6×6×6 k-mesh, spin-polarised): 21 s on 16 vCPUs (AMD EPYC).", "Together these used 19 vCPU-minutes."]}}